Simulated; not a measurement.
{"formula": "Mn3Sc3S8", "space_group": "C2/m", "property": "magnetic ground state among collinear orders", "method": {"name": "r²SCAN", "program": "dft", "known_error": "On insulators without a U in our tests, it told rightly whether a magnet has a net moment or is an antiferromagnet in 124 of 135, missed measured ordered moments by 0.4 μB on average, and gave an order to 9 of 22 that really have none. Its competing phases and elements may have used any of our builds. Put on one zero, their energies agreed within 0.13 meV per atom in nine of ten, but about one magnetic run in fifty ended in another state."}, "notes": ["The moments are spins alone, and a site's is that within a sphere whose radius is about 0.4 of its atom's shortest bond.", "A label such as Mn1 counts that element's sites, in the structure's order."], "caution": "Some of these results are doubtful; see the notes after them.", "values": {"magnetic_order": "antiferromagnetic", "kind_of_order_is_decided_in_this_method": false, "net_moment_μB_per_formula_unit": 0.0, "site_moments_μB": {"Mn1": [3.83, -3.83], "Mn2": [4.14, -4.14]}, "list_of_orders": [{"order": "spins opposed in half of the Mn–Mn pairs at 4.37 Å, all at 4.52 Å and all at 4.57 Å", "energy_meV_per_magnetic_atom": -0.2}, {"order": "parallel spins", "energy_meV_per_magnetic_atom": 0}, {"order": "the ground state's order (spins opposed in 1/3 of the Mn–Mn pairs at 4.37 Å, all at 4.52 Å and 2/3 at 4.57 Å)", "energy_meV_per_magnetic_atom": 1.7}, {"order": "spins opposed in 1/3 of the Mn–Mn pairs at 4.37 Å, none at 4.52 Å and 1/3 at 4.57 Å", "energy_meV_per_magnetic_atom": 8.0}, {"order": "spins opposed in all of the Mn–Mn pairs at 4.37 Å, none at 4.52 Å and none at 4.57 Å", "energy_meV_per_magnetic_atom": 11.0}]}, "structure": {"cell": {"a": 12.965, "b": 7.386, "c": 7.326, "beta": 124.16}, "sites": [["Mn", "2a", 0, 0, 0], ["Mn", "4i", 0.3781, 0, 0.6303], ["Sc", "2c", 0, 0, 0.5], ["Sc", "4e", 0.25, 0.25, 0], ["S", "4i", 0.2391, 0, 0.7471], ["S", "4i", 0.2484, 0, 0.2389], ["S", "8j", 0.0077, 0.2315, 0.7713]], "relaxed_in": "r²SCAN", "starting_structure": "a calculated one from the Alexandria database"}, "ground_state": {"method": "r²SCAN", "program": "dft", "energy_above_hull_meV_per_atom": 22}, "notes_on_the_results": {"notes": ["By their coarse meshes of k-points, the list's energies can be several meV off.", "The crystal's relaxation began in space group R-3m with 14 atoms in the primitive cell, and didn't keep that symmetry.", "The magnetic order is undecided, since the lowest states are too close to rank with confidence. One of them has a net moment of 4.0 μB per formula unit, and the values are for another. Spins are parallel out to 4.32 Å, and opposed in all of the Mn1–Mn2 pairs at 4.46 Å and in none of the Mn2–Mn2 pairs at 4.48 Å. The spins form (001) layers 1.6 to 2.2 Å apart, three up and three down.", "This is the lowest state found from 12 collinear starts. The list's distances and energies, per Mn, are from rougher runs with fewer k-points, on the structure relaxed from parallel spins. With the two compared states relaxed and with the full k-points, this state lies 24 meV per Mn below parallel spins. The order that is lowest in the list was relaxed too, and ended clearly higher. The list leaves out further states, from +8.3 up.", "This order ends lower than in the list, after a relaxation that strains the crystal by up to 2.0% and shifts atoms by up to 0.10 Å.", "Without a U, the gap in r²SCAN of a compound with moments on an open d shell can be several times too narrow."]}}